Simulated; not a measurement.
{"formula": "Ba2Ag(BO3)2", "space_group": "C2/m", "property": "band gap and magnetic moments under pressure", "method": {"name": "r²SCAN, from cells of slightly less and more volume with the shape and atoms relaxed, at 0 K", "program": "dft", "known_error": "In our tests of r²SCAN on nine mostly stiff crystals without moments, the gap's dE/d ln V was on average 1.0 eV from the measured one and its dE/dP 7 meV per GPa, though a soft crystal's error per GPa can be many times that, and those tests say nothing of a magnet's slopes."}, "notes": ["The remaining notes are on the crystal's structure and ground state.", "r²SCAN can choose the wrong magnetic order, or give one to a crystal that really has none."], "caution": "Some of these results are doubtful; see the notes after them.", "structure": {"cell": {"a": 10.589, "b": 5.175, "c": 6.362, "beta": 115.41}, "sites": [["Ag", "2a", 0, 0, 0], ["Ba", "4i", 0.1963, 0, 0.7003], ["B", "4i", 0.4809, 0, 0.2366], ["O", "4i", 0.3404, 0, 0.1605], ["O", "8j", 0.0594, 0.2729, 0.2813]], "relaxed_in": "r²SCAN", "starting_structure": "a calculated one from the Alexandria database"}, "values": {"gap_slope_with_pressure_meV_per_GPa": 16.2, "gap_slope_with_log_volume_eV": -0.95, "least_direct_gap_slope_with_log_volume_eV": -0.75, "log_moment_slope_with_log_volume": -0.52, "hydrostatic_bulk_modulus_GPa": 58.3}, "ground_state": {"method": "r²SCAN", "program": "dft", "energy_above_hull_meV_per_atom": 0, "band_gap_eV": 0.64, "magnetic_order": "antiferromagnetic"}, "notes_on_the_results": {"notes": ["With 2% less and more volume (steps of 0.02 in ln V), and the shape and atoms relaxed, in the same magnetic order, the pressure changes by +1.19 and −1.14 GPa, which is a bulk modulus of 58.3 GPa. Each 1% of volume changes a by 0.71%, b by 0.04% and c by 0.42%, and the angles too.", "The r²SCAN gap changes by +20 meV when squeezed and by −18 meV when stretched, so dE/d ln V is −0.95 eV and dE/dP is 16.2 meV per GPa.", "The least direct gap changes by +16 meV when squeezed and by −15 meV when stretched, so its dE/d ln V is −0.75 eV and its dE/dP is 12.9 meV per GPa.", "The integral of the spin density's size, which is 0.07 μB per atom, changes by +1.04% when squeezed and by −1.03% when stretched, so d ln m/d ln V is −0.52.", "A slope of under 1 eV in the volume is within the method's error, so even its sign is unsure.", "The remaining notes are on the crystal's structure and ground state.", "Without a U, the gap in r²SCAN of a compound with moments on an open d shell can be several times too narrow."]}, "run_times": {"this_property": ["r²SCAN relaxation in a fixed cell, 9 runs (22 atoms, 140 k-points, spin-polarised): from 47 s (5 steps) to 93 s (6 steps) on 16 vCPUs (AMD EPYC), summing to 9.5 min.", "r²SCAN single point with band energies, 3 runs (22 atoms, 140 k-points, bands at 37 k-points, spin-polarised): 30 to 37 s each on 16 vCPUs (AMD EPYC), summing to 1.7 min.", "Together these used 3.0 vCPU-hours."]}}